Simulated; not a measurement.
{"series": "Crystals in R-3 with 6 Mo, 2+6 Se and 1 X in the primitive cell: Hall coefficients", "what_changes": "the element X, and at times its site or the structure's type", "about": "These values are gathered from the members' own records, and the series may have further members that aren't given here. A pair of members is compared in the methods that have both. The methods disagree on it if two put it in opposite orders, each by more than any stated margin, and it's otherwise too close to tell if one is within that margin. Signs are counted likewise. A percentage is null where the mean size is within the margin. Agreement between methods doesn't show that they're right.", "quantities": [{"quantity": "the mean weak-field Hall coefficient at 295 K, for equal mean free paths, in 1e-10 m³/C", "methods_and_checks": ["Plane-wave PAW DFT, on perfect crystals at zero pressure, some of which may really be disordered, or stable only at another pressure or temperature. The main method is r²SCAN. Every method takes the main one's 0 K lattice. The transport is semiclassical, and the scattering isn't calculated: all states are assumed to have equal paths. The mean is a third of the Hall tensor's trace, and is negative for electrons. Our Hall coefficients missed their lab check, which was fixed beforehand for equal paths. In 15 nonmagnetic compounds at room temperature, two of them silicides and none an aluminide, the main method's differed from the measured ones by a median 59%, with one sign wrong, and 5 of 14 elements' signs were wrong too. For equal times the compounds' differed by 57%, with no sign wrong. With the phonons' own scattering they differed by 39%, with no sign wrong, in the 14 that gave a value. Most of the measurements are of films or were read off figures, and three doubtful ones were left out. Other studies of three of our worst misses, which we looked for only afterwards, differ from those used by up to tenfold and lie nearer to ours, so these figures may overstate our errors up to twofold."], "members": [{"member": "LiMo6Se8 (R-3)", "note": "In HSE06 the program warned of a possible lower state, with a gap or unpaired spins, though true metals can get that warning too. None was searched for. The mean Hall coefficient's sign depends on the scattering: r²SCAN's for equal paths is the opposite of that for equal times, and so may be wrong. In r²SCAN its bands' parts of the mean Hall coefficient for equal paths nearly cancel, so unequal scattering could change even its sign.", "r²SCAN": 0.63, "PBEsol": -1.78, "LAK": 2.21, "HSE06": 10.3, "r²SCAN with spin–orbit coupling": 1.52}, {"member": "NaMo6Se8 (R-3)", "note": "In HSE06 the program warned of a possible lower state, with a gap or unpaired spins, though true metals can get that warning too. None was searched for.", "r²SCAN": 9.89, "PBEsol": 5.96, "LAK": 11.7, "HSE06": 15.3, "r²SCAN with spin–orbit coupling": 12.7}, {"member": "YMo6Se8 (R-3)", "note": "The mean Hall coefficient's sign depends on the scattering: r²SCAN's for equal paths is the opposite of that for equal times, and so may be wrong. In r²SCAN its bands' parts of the mean Hall coefficient for equal paths nearly cancel, so unequal scattering could change even its sign. In r²SCAN its ρλ differs 4.4-fold between directions, so a polycrystal's Hall coefficient can lie far from this mean. In PBEsol the Hall tensor's terms change sharply with energy, which our row of energies may not resolve, so at 295 K it may be 10% off or more.", "r²SCAN": -0.372, "PBEsol": 3.82, "LAK": -2.63, "HSE06": -3.94, "r²SCAN with spin–orbit coupling": 0.382}, {"member": "AgMo6Se8 (R-3)", "note": "In HSE06 the program warned of a possible lower state, with a gap or unpaired spins, though true metals can get that warning too. None was searched for.", "r²SCAN": -3.16, "PBEsol": -4.04, "LAK": -2.35, "HSE06": 4.17, "r²SCAN with spin–orbit coupling": -2.6}, {"member": "CdMo6Se8 (R-3)", "note": "In HSE06 the program warned of a possible lower state, with a gap or unpaired spins, though true metals can get that warning too. None was searched for. In r²SCAN its bands' parts of the mean Hall coefficient for equal paths nearly cancel, so unequal scattering could change even its sign.", "r²SCAN": 6.8, "PBEsol": 5.93, "LAK": 7.35, "HSE06": 8.44, "r²SCAN with spin–orbit coupling": 9.93}, {"member": "InMo6Se8 (R-3)", "note": "For a field along at least one axis, the Hall coefficient's sign depends on the scattering. In r²SCAN its bands' parts of the mean Hall coefficient for equal paths nearly cancel, so unequal scattering could change even its sign.", "r²SCAN": -0.817, "PBEsol": -3.18, "LAK": 0.979, "HSE06": 3.48, "r²SCAN with spin–orbit coupling": -0.901}, {"member": "SnMo6Se8 (R-3)", "note": "In HSE06 the program warned of a possible lower state, with a gap or unpaired spins, though true metals can get that warning too. None was searched for. The mean Hall coefficient's sign depends on the scattering: r²SCAN's for equal paths is the opposite of that for equal times, and so may be wrong. In r²SCAN its bands' parts of the mean Hall coefficient for equal paths nearly cancel, so unequal scattering could change even its sign.", "r²SCAN": 3.63, "PBEsol": 4.74, "LAK": 2.16, "HSE06": 5.38, "r²SCAN with spin–orbit coupling": 2.9}, {"member": "LuMo6Se8 (R-3)", "note": "The mean Hall coefficient's sign depends on the scattering: r²SCAN's for equal paths is the opposite of that for equal times, and so may be wrong. In r²SCAN its bands' parts of the mean Hall coefficient for equal paths nearly cancel, so unequal scattering could change even its sign. In r²SCAN its ρλ differs 4.4-fold between directions, so a polycrystal's Hall coefficient can lie far from this mean. In PBEsol the Hall tensor's terms change sharply with energy, which our row of energies may not resolve, so at 295 K it may be 10% off or more.", "r²SCAN": -0.292, "PBEsol": 4.52, "LAK": -2.23, "HSE06": -3.91, "r²SCAN with spin–orbit coupling": -0.376}, {"member": "TlMo6Se8 (R-3)", "note": "In HSE06 the program warned of a possible lower state, with a gap or unpaired spins, though true metals can get that warning too. None was searched for. For a field along at least one axis, the Hall coefficient's sign depends on the scattering.", "r²SCAN": 5.46, "PBEsol": 1.99, "LAK": 6.35, "HSE06": 6.23, "r²SCAN with spin–orbit coupling": 7.65}], "agreement": {"margin": 0.05, "all methods": {"on_each_member's_sign": {"agree": 4, "disagree": 5}, "on_each_pair's_order": {"agree": 21, "disagree": 14, "too_close_to_tell": 1}}, "PBEsol against r²SCAN": {"on_each_member's_sign": {"agree": 6, "disagree": 3}, "on_each_pair's_order": {"agree": 30, "disagree": 5, "too_close_to_tell": 1}, "mean_difference": -0.423, "mean_absolute_difference_as_percent_of_the_mean_size": 77.4, "mean_absolute_difference_in_changes_between_members_as_percent_of_their_mean_size": 73.4}, "LAK against r²SCAN": {"on_each_member's_sign": {"agree": 8, "disagree": 1}, "on_each_pair's_order": {"agree": 32, "disagree": 3, "too_close_to_tell": 1}, "mean_difference": 0.197, "mean_absolute_difference_as_percent_of_the_mean_size": 42.2, "mean_absolute_difference_in_changes_between_members_as_percent_of_their_mean_size": 37.4}, "HSE06 against r²SCAN": {"on_each_member's_sign": {"agree": 7, "disagree": 2}, "on_each_pair's_order": {"agree": 27, "disagree": 8, "too_close_to_tell": 1}, "mean_difference": 2.63, "mean_absolute_difference_as_percent_of_the_mean_size": 122.5, "mean_absolute_difference_in_changes_between_members_as_percent_of_their_mean_size": 107.9}, "r²SCAN with spin–orbit coupling against r²SCAN": {"on_each_member's_sign": {"agree": 8, "disagree": 1}, "on_each_pair's_order": {"agree": 35, "disagree": 1}, "mean_difference": 1.05, "mean_absolute_difference_as_percent_of_the_mean_size": 36.2, "mean_absolute_difference_in_changes_between_members_as_percent_of_their_mean_size": 32.0}}}, {"quantity": "the mean weak-field Hall coefficient at 295 K, for equal relaxation times, in 1e-10 m³/C", "methods_and_checks": ["Plane-wave PAW DFT, on perfect crystals at zero pressure, some of which may really be disordered, or stable only at another pressure or temperature. The main method is r²SCAN. Every method takes the main one's 0 K lattice. The transport is semiclassical, and the scattering isn't calculated: all states are assumed to have equal times. The mean is a third of the Hall tensor's trace, and is negative for electrons. Our Hall coefficients missed their lab check, which was fixed beforehand for equal paths. In 15 nonmagnetic compounds at room temperature, two of them silicides and none an aluminide, the main method's differed from the measured ones by a median 59%, with one sign wrong, and 5 of 14 elements' signs were wrong too. For equal times the compounds' differed by 57%, with no sign wrong. With the phonons' own scattering they differed by 39%, with no sign wrong, in the 14 that gave a value. Most of the measurements are of films or were read off figures, and three doubtful ones were left out. Other studies of three of our worst misses, which we looked for only afterwards, differ from those used by up to tenfold and lie nearer to ours, so these figures may overstate our errors up to twofold."], "members": [{"member": "LiMo6Se8 (R-3)", "note": "In HSE06 the program warned of a possible lower state, with a gap or unpaired spins, though true metals can get that warning too. None was searched for. The mean Hall coefficient's sign depends on the scattering: r²SCAN's for equal paths is the opposite of that for equal times, and so may be wrong. In r²SCAN its bands' parts of the mean Hall coefficient for equal paths nearly cancel, so unequal scattering could change even its sign.", "r²SCAN": -3.71, "PBEsol": -7.04, "LAK": -0.248, "HSE06": 12.2, "r²SCAN with spin–orbit coupling": -0.722}, {"member": "NaMo6Se8 (R-3)", "note": "In HSE06 the program warned of a possible lower state, with a gap or unpaired spins, though true metals can get that warning too. None was searched for.", "r²SCAN": 10.4, "PBEsol": 1.71, "LAK": 15.8, "HSE06": 23.1, "r²SCAN with spin–orbit coupling": 14.3}, {"member": "YMo6Se8 (R-3)", "note": "The mean Hall coefficient's sign depends on the scattering: r²SCAN's for equal paths is the opposite of that for equal times, and so may be wrong. In r²SCAN its bands' parts of the mean Hall coefficient for equal paths nearly cancel, so unequal scattering could change even its sign. In r²SCAN its ρλ differs 4.4-fold between directions, so a polycrystal's Hall coefficient can lie far from this mean. In PBEsol the Hall tensor's terms change sharply with energy, which our row of energies may not resolve, so at 295 K it may be 10% off or more.", "r²SCAN": 4.38, "PBEsol": 12.1, "LAK": -0.619, "HSE06": -2.81, "r²SCAN with spin–orbit coupling": 4.15}, {"member": "AgMo6Se8 (R-3)", "note": "In HSE06 the program warned of a possible lower state, with a gap or unpaired spins, though true metals can get that warning too. None was searched for.", "r²SCAN": -6.04, "PBEsol": -7.35, "LAK": -4.55, "HSE06": 5.59, "r²SCAN with spin–orbit coupling": -4.51}, {"member": "CdMo6Se8 (R-3)", "note": "In HSE06 the program warned of a possible lower state, with a gap or unpaired spins, though true metals can get that warning too. None was searched for. In r²SCAN its bands' parts of the mean Hall coefficient for equal paths nearly cancel, so unequal scattering could change even its sign.", "r²SCAN": 13.2, "PBEsol": 7.14, "LAK": 15.7, "HSE06": 18.6, "r²SCAN with spin–orbit coupling": 18.5}, {"member": "InMo6Se8 (R-3)", "note": "For a field along at least one axis, the Hall coefficient's sign depends on the scattering. In r²SCAN its bands' parts of the mean Hall coefficient for equal paths nearly cancel, so unequal scattering could change even its sign.", "r²SCAN": -10.3, "PBEsol": -12.1, "LAK": -9.14, "HSE06": 0.121, "r²SCAN with spin–orbit coupling": -7.3}, {"member": "SnMo6Se8 (R-3)", "note": "In HSE06 the program warned of a possible lower state, with a gap or unpaired spins, though true metals can get that warning too. None was searched for. The mean Hall coefficient's sign depends on the scattering: r²SCAN's for equal paths is the opposite of that for equal times, and so may be wrong. In r²SCAN its bands' parts of the mean Hall coefficient for equal paths nearly cancel, so unequal scattering could change even its sign.", "r²SCAN": -4.08, "PBEsol": -2.62, "LAK": -5.15, "HSE06": -2.7, "r²SCAN with spin–orbit coupling": -9.74}, {"member": "LuMo6Se8 (R-3)", "note": "The mean Hall coefficient's sign depends on the scattering: r²SCAN's for equal paths is the opposite of that for equal times, and so may be wrong. In r²SCAN its bands' parts of the mean Hall coefficient for equal paths nearly cancel, so unequal scattering could change even its sign. In r²SCAN its ρλ differs 4.4-fold between directions, so a polycrystal's Hall coefficient can lie far from this mean. In PBEsol the Hall tensor's terms change sharply with energy, which our row of energies may not resolve, so at 295 K it may be 10% off or more.", "r²SCAN": 5.78, "PBEsol": 12.8, "LAK": 1.77, "HSE06": -1.58, "r²SCAN with spin–orbit coupling": 2.97}, {"member": "TlMo6Se8 (R-3)", "note": "In HSE06 the program warned of a possible lower state, with a gap or unpaired spins, though true metals can get that warning too. None was searched for. For a field along at least one axis, the Hall coefficient's sign depends on the scattering.", "r²SCAN": 8.86, "PBEsol": 1.87, "LAK": 9.51, "HSE06": 9.82, "r²SCAN with spin–orbit coupling": 15.9}], "agreement": {"margin": 0.05, "all methods": {"on_each_member's_sign": {"agree": 4, "disagree": 5}, "on_each_pair's_order": {"agree": 16, "disagree": 20}}, "PBEsol against r²SCAN": {"on_each_member's_sign": {"agree": 9, "disagree": 0}, "on_each_pair's_order": {"agree": 28, "disagree": 8}, "mean_difference": -1.33, "mean_absolute_difference_as_percent_of_the_mean_size": 66.5, "mean_absolute_difference_in_changes_between_members_as_percent_of_their_mean_size": 69.8}, "LAK against r²SCAN": {"on_each_member's_sign": {"agree": 8, "disagree": 1}, "on_each_pair's_order": {"agree": 33, "disagree": 3}, "mean_difference": 0.509, "mean_absolute_difference_as_percent_of_the_mean_size": 37.1, "mean_absolute_difference_in_changes_between_members_as_percent_of_their_mean_size": 40.3}, "HSE06 against r²SCAN": {"on_each_member's_sign": {"agree": 4, "disagree": 5}, "on_each_pair's_order": {"agree": 25, "disagree": 11}, "mean_difference": 4.87, "mean_absolute_difference_as_percent_of_the_mean_size": 109.3, "mean_absolute_difference_in_changes_between_members_as_percent_of_their_mean_size": 102.5}, "r²SCAN with spin–orbit coupling against r²SCAN": {"on_each_member's_sign": {"agree": 9, "disagree": 0}, "on_each_pair's_order": {"agree": 32, "disagree": 4}, "mean_difference": 1.67, "mean_absolute_difference_as_percent_of_the_mean_size": 48.6, "mean_absolute_difference_in_changes_between_members_as_percent_of_their_mean_size": 47.5}}}, {"quantity": "the transverse magnetoresistance at 295 K, in 10 T and for a path of 10 nm, in %", "methods_and_checks": ["Plane-wave PAW DFT, on perfect crystals at zero pressure, some of which may really be disordered, or stable only at another pressure or temperature. The main method is r²SCAN. Every method takes the main one's 0 K lattice. The transport is semiclassical, and the scattering isn't calculated: all states are assumed to have equal paths. It's a mean over three axes at right angles, and has no lab check."], "members": [{"member": "LiMo6Se8 (R-3)", "note": "In HSE06 the program warned of a possible lower state, with a gap or unpaired spins, though true metals can get that warning too. None was searched for.", "r²SCAN": 1.4, "PBEsol": 1.3, "LAK": 1.4, "HSE06": 1.2, "r²SCAN with spin–orbit coupling": 1.2}, {"member": "NaMo6Se8 (R-3)", "note": "In HSE06 the program warned of a possible lower state, with a gap or unpaired spins, though true metals can get that warning too. None was searched for.", "r²SCAN": 1.3, "PBEsol": 1.2, "LAK": 1.4, "HSE06": 1.4, "r²SCAN with spin–orbit coupling": 1.1}, {"member": "YMo6Se8 (R-3)", "r²SCAN": 1.6, "PBEsol": 1.8, "LAK": 1.6, "HSE06": 1.4, "r²SCAN with spin–orbit coupling": 1.1}, {"member": "AgMo6Se8 (R-3)", "note": "In HSE06 the program warned of a possible lower state, with a gap or unpaired spins, though true metals can get that warning too. None was searched for.", "r²SCAN": 1.5, "PBEsol": 1.6, "LAK": 1.5, "HSE06": 1.3, "r²SCAN with spin–orbit coupling": 1.3}, {"member": "CdMo6Se8 (R-3)", "note": "In HSE06 the program warned of a possible lower state, with a gap or unpaired spins, though true metals can get that warning too. None was searched for.", "r²SCAN": 2.0, "PBEsol": 1.9, "LAK": 2.0, "HSE06": 2.5, "r²SCAN with spin–orbit coupling": 1.4}, {"member": "InMo6Se8 (R-3)", "r²SCAN": 2.2, "PBEsol": 2.2, "LAK": 2.2, "HSE06": 1.7, "r²SCAN with spin–orbit coupling": 1.5}, {"member": "SnMo6Se8 (R-3)", "note": "In HSE06 the program warned of a possible lower state, with a gap or unpaired spins, though true metals can get that warning too. None was searched for.", "r²SCAN": 2.4, "PBEsol": 2.5, "LAK": 2.4, "HSE06": 2.8, "r²SCAN with spin–orbit coupling": 1.9}, {"member": "LuMo6Se8 (R-3)", "r²SCAN": 1.6, "PBEsol": 1.8, "LAK": 1.5, "HSE06": 1.4, "r²SCAN with spin–orbit coupling": 1.0}, {"member": "TlMo6Se8 (R-3)", "note": "In HSE06 the program warned of a possible lower state, with a gap or unpaired spins, though true metals can get that warning too. None was searched for.", "r²SCAN": 1.7, "PBEsol": 1.9, "LAK": 1.6, "HSE06": 1.5, "r²SCAN with spin–orbit coupling": 1.3}], "agreement": {"margin": 0.01, "all methods": {"on_each_member's_sign": {"agree": 9, "disagree": 0}, "on_each_pair's_order": {"agree": 23, "disagree": 8, "too_close_to_tell": 5}}, "PBEsol against r²SCAN": {"on_each_member's_sign": {"agree": 9, "disagree": 0}, "on_each_pair's_order": {"agree": 34, "disagree": 0, "too_close_to_tell": 2}, "mean_difference": 0.0556, "mean_absolute_difference_as_percent_of_the_mean_size": 7.0, "mean_absolute_difference_in_changes_between_members_as_percent_of_their_mean_size": 35.4}, "LAK against r²SCAN": {"on_each_member's_sign": {"agree": 9, "disagree": 0}, "on_each_pair's_order": {"agree": 32, "disagree": 0, "too_close_to_tell": 4}, "mean_difference": -0.0111, "mean_absolute_difference_as_percent_of_the_mean_size": 1.9, "mean_absolute_difference_in_changes_between_members_as_percent_of_their_mean_size": 13.9}, "HSE06 against r²SCAN": {"on_each_member's_sign": {"agree": 9, "disagree": 0}, "on_each_pair's_order": {"agree": 30, "disagree": 3, "too_close_to_tell": 3}, "mean_difference": -0.0556, "mean_absolute_difference_as_percent_of_the_mean_size": 15.9, "mean_absolute_difference_in_changes_between_members_as_percent_of_their_mean_size": 81.0}, "r²SCAN with spin–orbit coupling against r²SCAN": {"on_each_member's_sign": {"agree": 9, "disagree": 0}, "on_each_pair's_order": {"agree": 28, "disagree": 5, "too_close_to_tell": 3}, "mean_difference": -0.433, "mean_absolute_difference_as_percent_of_the_mean_size": 24.8, "mean_absolute_difference_in_changes_between_members_as_percent_of_their_mean_size": 51.9}}}]}